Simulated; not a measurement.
{"formula": "BaAuSn", "space_group": "Imm2", "property": "electric field gradients and quadrupole couplings", "method": {"name": "r²SCAN", "program": "dft", "known_error": "These runs use's own PAW data, which differ from the ground state's."}, "notes": ["The gradients are for atoms at rest. Vzz is the tensor's principal value of largest size. A coupling is the size of eQVzz/h, for the isotope's tabulated quadrupole moment Q (Stone, IAEA, INDC(NDS)-0833, 2021). A site's number counts its element's sites in the structure's order.", "Spin–orbit coupling is left out, which can move the gradients at and beside Au and Sn. In our tests it moved some heavy elements' by next to nothing, and Bi's in Bi₂Se₃ by over half."], "caution": "Some of these results are doubtful; see the notes after them.", "structure": {"cell": {"a": 4.988, "b": 8.27, "c": 8.548}, "sites": [["Ba", "2a", 0, 0, 0], ["Ba", "2b", 0, 0.5, 0.0798], ["Au", "4d", 0, 0.2234, 0.3755], ["Sn", "4d", 0, 0.3107, 0.7092]], "relaxed_in": "r²SCAN", "starting_structure": "a calculated one from the Open Quantum Materials Database"}, "values": {"sites": {"Ba1": {"Vzz_1e21_V_per_m2": 4.86, "asymmetry": 0.05, "isotope": "137Ba", "quadrupole_coupling_size_MHz": 27.7, "highest_NQR_line_MHz": 13.9}, "Ba2": {"Vzz_1e21_V_per_m2": -4.61, "asymmetry": 0.46, "isotope": "137Ba", "quadrupole_coupling_size_MHz": 26.3, "highest_NQR_line_MHz": 13.6}, "Au": {"Vzz_1e21_V_per_m2": 47.6, "asymmetry": 0.12, "Vzz_axis": "at 89° to its shortest bond (to Sn)", "isotope": "197Au", "quadrupole_coupling_size_MHz": 630, "highest_NQR_line_MHz": 316}, "Sn": {"Vzz_1e21_V_per_m2": 11.5, "asymmetry": 0.07}}}, "ground_state": {"method": "r²SCAN", "program": "dft", "energy_above_hull_meV_per_atom": 0, "magnetic_order": "none"}, "notes_on_the_results": {"notes": ["Among the atoms of Au, Vzz lies along 2 different directions.", "By Löwdin's projections in the DFT code, Au's d orbitals hold 9.68 electrons, and dxy + dx²−y² − (dxz + dyz)/2 − dz² is −0.03, with z along the axis of Vzz. These counts move charge from anions to cations, so they compare only between sites with like neighbours, and to about 0.03 electron. A positive imbalance makes Vzz more positive, but uneven p orbitals, which aren't counted, often outweigh it.", "The gradient at Au is less sure than the known error says. Those of linear gold(I) were 11 to 38% too small, and those of square-planar gold(III) up to 1.9 mm/s off, most of all where the measured one is near zero.", "At Ba1, Ba2 and Sn, a coarser mesh of k-points may change the gradient by up to a quarter, or by 0.04 × 10²¹ V/m² where it is small."]}, "run_times": {"this_property": ["r²SCAN single point with electric field gradients (6 atoms, 2,560 k-points): 2.1 min on 4 vCPUs (Intel Xeon).", "r²SCAN single point with electric field gradients on a coarser k-mesh as a check (6 atoms, 1,215 k-points): 37 s on 4 vCPUs (Intel Xeon).", "r²SCAN single point (6 atoms, 500 k-points): 32 s on 4 vCPUs (AMD EPYC).", "Together these used 13 vCPU-minutes."]}}